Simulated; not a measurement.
{"formula": "C22H46N6S2", "space_group": "P-1", "property": "electric field gradients and quadrupole couplings", "method": {"name": "r²SCAN+rVV10", "program": "dft", "known_error": "In our tests on 74 crystals, 83 quadrupole couplings of various elements lay typically 10% from the measured ones, and within 25% four times in five, though small ones can be far off."}, "notes": ["The gradients are for atoms at rest. Vzz is the tensor's principal value of largest size. A coupling is the size of eQVzz/h, for the isotope's tabulated quadrupole moment Q (Stone, IAEA, INDC(NDS)-0833, 2021). A site's number counts its element's sites in the structure's order.", "Our tests had no ²H, and no ¹⁴N in a molecule. Where water or a CH₃, NH₃ or NH₄ group turns, a measured coupling is an average, and can be far smaller.", "The remaining notes are on the crystal's structure and ground state.", "In a crystal of molecules, the gap in r²SCAN+rVV10 was typically 35 to 45% narrower than by G₀W₀ in our tests."], "caution": "Some of these results are doubtful; see the notes after them.", "structure": {"cell": {"a": 7.346, "b": 9.462, "c": 9.157, "alpha": 84.48, "beta": 76.93, "gamma": 80.67}, "sites": [["C", "2i", 0.0054, 0.2966, 0.1208], ["C", "2i", 0.1185, 0.8022, 0.9177], ["C", "2i", 0.1731, 0.3633, 0.576], ["C", "2i", 0.1876, 0.3023, 0.0036], ["C", "2i", 0.1773, 0.2047, 0.6277], ["C", "2i", 0.2002, 0.1098, 0.4982], ["C", "2i", 0.3034, 0.7998, 0.8032], ["C", "2i", 0.3127, 0.398, 0.045], ["C", "2i", 0.3432, 0.5465, 0.4343], ["C", "2i", 0.4257, 0.0656, 0.2575], ["C", "2i", 0.4651, 0.4081, 0.6307], ["H", "2i", 0.0401, 0.2591, 0.2299], ["H", "2i", 0.073, 0.5947, 0.8659], ["H", "2i", 0.0425, 0.9117, 0.9216], ["H", "2i", 0.0439, 0.1896, 0.7049], ["H", "2i", 0.0765, 0.1347, 0.4468], ["H", "2i", 0.0917, 0.387, 0.4878], ["H", "2i", 0.0988, 0.4316, 0.6689], ["H", "2i", 0.1532, 0.3405, 0.8949], ["H", "2i", 0.1474, 0.7707, 0.0296], ["H", "2i", 0.2076, -0.0034, 0.5373], ["H", "2i", 0.2467, 0.5105, 0.046], ["H", "2i", 0.2645, 0.1934, -0.0103], ["H", "2i", 0.2577, 0.6274, 0.5113], ["H", "2i", 0.2696, 0.5438, 0.3434], ["H", "2i", 0.2743, 0.8276, 0.6907], ["H", "2i", 0.2887, 0.1692, 0.6902], ["H", "2i", 0.3383, 0.3659, 0.1574], ["H", "2i", 0.3818, 0.6905, 0.8007], ["H", "2i", 0.3874, 0.934, 0.9422], ["H", "2i", 0.3839, 0.484, 0.7145], ["H", "2i", 0.4273, 0.2198, 0.4006], ["H", "2i", 0.4497, 0.3918, 0.9668], ["H", "2i", 0.4853, 0.3021, 0.6883], ["N", "2i", 0.3608, 0.4044, 0.5128], ["N", "2i", 0.3701, 0.1316, 0.3868], ["N", "2i", 0.4155, 0.9009, 0.8355], ["S", "2i", 0.3043, 0.943, 0.2133]], "relaxed_in": "r²SCAN+rVV10", "starting_structure": "a measured one from the Crystallography Open Database"}, "values": {"sites": {"C1": {"Vzz_1e21_V_per_m2": 0.33, "asymmetry": 0.9}, "C2": {"Vzz_1e21_V_per_m2": 0.64, "asymmetry": 0.93}, "C3": {"Vzz_1e21_V_per_m2": 2.13, "asymmetry": 0.2}, "C4": {"Vzz_1e21_V_per_m2": -0.61, "asymmetry": 0.43}, "C5": {"Vzz_1e21_V_per_m2": -0.74, "asymmetry": 0.99}, "C6": {"Vzz_1e21_V_per_m2": 2.99, "asymmetry": 0.15}, "C7": {"Vzz_1e21_V_per_m2": 2.74, "asymmetry": 0.01}, "C8": {"Vzz_1e21_V_per_m2": 0.29, "asymmetry": 0.62}, "C9": {"Vzz_1e21_V_per_m2": 2.05, "asymmetry": 0.22}, "C10": {"Vzz_1e21_V_per_m2": 2.54, "asymmetry": 0.46}, "C11": {"Vzz_1e21_V_per_m2": 2.25, "asymmetry": 0.53}, "H1": {"Vzz_1e21_V_per_m2": 2.71, "asymmetry": 0.04, "isotope": "2H", "quadrupole_coupling_size_MHz": 0.188, "highest_NQR_line_MHz": 0.142}, "H2": {"Vzz_1e21_V_per_m2": 2.71, "asymmetry": 0.02, "isotope": "2H", "quadrupole_coupling_size_MHz": 0.187, "highest_NQR_line_MHz": 0.142}, "H3": {"Vzz_1e21_V_per_m2": 2.7, "asymmetry": 0.03, "isotope": "2H", "quadrupole_coupling_size_MHz": 0.187, "highest_NQR_line_MHz": 0.141}, "H4": {"Vzz_1e21_V_per_m2": 2.73, "asymmetry": 0.03, "isotope": "2H", "quadrupole_coupling_size_MHz": 0.189, "highest_NQR_line_MHz": 0.143}, "H5": {"Vzz_1e21_V_per_m2": 2.66, "asymmetry": 0.05, "isotope": "2H", "quadrupole_coupling_size_MHz": 0.184, "highest_NQR_line_MHz": 0.14}, "H6": {"Vzz_1e21_V_per_m2": 2.67, "asymmetry": 0.05, "isotope": "2H", "quadrupole_coupling_size_MHz": 0.184, "highest_NQR_line_MHz": 0.141}, "H7": {"Vzz_1e21_V_per_m2": 2.55, "asymmetry": 0.05, "isotope": "2H", "quadrupole_coupling_size_MHz": 0.176, "highest_NQR_line_MHz": 0.134}, "H8": {"Vzz_1e21_V_per_m2": 2.76, "asymmetry": 0.02, "isotope": "2H", "quadrupole_coupling_size_MHz": 0.191, "highest_NQR_line_MHz": 0.144}, "H9": {"Vzz_1e21_V_per_m2": 2.71, "asymmetry": 0.03, "isotope": "2H", "quadrupole_coupling_size_MHz": 0.187, "highest_NQR_line_MHz": 0.142}, "H10": {"Vzz_1e21_V_per_m2": 2.75, "asymmetry": 0.05, "isotope": "2H", "quadrupole_coupling_size_MHz": 0.19, "highest_NQR_line_MHz": 0.145}, "H11": {"Vzz_1e21_V_per_m2": 2.79, "asymmetry": 0.02, "isotope": "2H", "quadrupole_coupling_size_MHz": 0.193, "highest_NQR_line_MHz": 0.146}, "H12": {"Vzz_1e21_V_per_m2": 2.7, "asymmetry": 0.02, "isotope": "2H", "quadrupole_coupling_size_MHz": 0.186, "highest_NQR_line_MHz": 0.141}, "H13": {"Vzz_1e21_V_per_m2": 2.53, "asymmetry": 0.05, "isotope": "2H", "quadrupole_coupling_size_MHz": 0.175, "highest_NQR_line_MHz": 0.133}, "H14": {"Vzz_1e21_V_per_m2": 2.71, "asymmetry": 0.05, "isotope": "2H", "quadrupole_coupling_size_MHz": 0.187, "highest_NQR_line_MHz": 0.143}, "H15": {"Vzz_1e21_V_per_m2": 2.65, "asymmetry": 0.06, "isotope": "2H", "quadrupole_coupling_size_MHz": 0.183, "highest_NQR_line_MHz": 0.14}, "H16": {"Vzz_1e21_V_per_m2": 2.71, "asymmetry": 0.04, "isotope": "2H", "quadrupole_coupling_size_MHz": 0.187, "highest_NQR_line_MHz": 0.142}, "H17": {"Vzz_1e21_V_per_m2": 2.81, "asymmetry": 0.02, "isotope": "2H", "quadrupole_coupling_size_MHz": 0.194, "highest_NQR_line_MHz": 0.146}, "H18": {"Vzz_1e21_V_per_m2": 2.62, "asymmetry": 0.06, "isotope": "2H", "quadrupole_coupling_size_MHz": 0.181, "highest_NQR_line_MHz": 0.138}, "H19": {"Vzz_1e21_V_per_m2": 3.13, "asymmetry": 0.22, "isotope": "2H", "quadrupole_coupling_size_MHz": 0.216, "highest_NQR_line_MHz": 0.174}, "H20": {"Vzz_1e21_V_per_m2": 2.56, "asymmetry": 0.06, "isotope": "2H", "quadrupole_coupling_size_MHz": 0.177, "highest_NQR_line_MHz": 0.136}, "H21": {"Vzz_1e21_V_per_m2": 3.03, "asymmetry": 0.22, "isotope": "2H", "quadrupole_coupling_size_MHz": 0.21, "highest_NQR_line_MHz": 0.169}, "H22": {"Vzz_1e21_V_per_m2": 2.82, "asymmetry": 0.02, "isotope": "2H", "quadrupole_coupling_size_MHz": 0.195, "highest_NQR_line_MHz": 0.147}, "H23": {"Vzz_1e21_V_per_m2": 2.62, "asymmetry": 0.06, "isotope": "2H", "quadrupole_coupling_size_MHz": 0.181, "highest_NQR_line_MHz": 0.138}, "N1": {"Vzz_1e21_V_per_m2": -10.2, "asymmetry": 0.05, "Vzz_axis": "at 71° to its shortest bond (to C)", "isotope": "14N", "quadrupole_coupling_size_MHz": 5.04, "highest_NQR_line_MHz": 3.84}, "N2": {"Vzz_1e21_V_per_m2": -7.82, "asymmetry": 0.29, "Vzz_axis": "at 86° to the line to its nearest atom, an H", "isotope": "14N", "quadrupole_coupling_size_MHz": 3.86, "highest_NQR_line_MHz": 3.18}, "N3": {"Vzz_1e21_V_per_m2": -8.5, "asymmetry": 0.32, "Vzz_axis": "at 86° to the line to its nearest atom, an H", "isotope": "14N", "quadrupole_coupling_size_MHz": 4.2, "highest_NQR_line_MHz": 3.49}, "S": {"Vzz_1e21_V_per_m2": 21.5, "asymmetry": 0.53, "isotope": "33S", "quadrupole_coupling_size_MHz": 36.1, "highest_NQR_line_MHz": 18.9}}}, "ground_state": {"method": "r²SCAN+rVV10", "program": "dft", "energy_above_hull_meV_per_atom": 94, "magnetic_order": "none"}, "notes_on_the_results": {"notes": ["By Löwdin's projections, N1's p orbital along the axis of Vzz holds 1.65 electrons, and the two across it 1.14 each on average; N2's p orbital along the axis of Vzz holds 1.62 electrons, and the two across it 1.23 each on average; N3's p orbital along the axis of Vzz holds 1.62 electrons, and the two across it 1.22 each on average. These counts move charge from anions to cations, so they compare only between sites with like neighbours, and to about 0.03 electron. In our tests such counts followed large changes of a gradient, but not always those of about 10%.", "Where the asymmetry is near 1, Vzz's sign and axis say little.", "The remaining notes are on the crystal's structure and ground state.", "Its volume ends 6% smaller than in the measured structure from which it began. The calculation leaves out thermal and zero-point expansion."]}, "run_times": {"this_property": ["r²SCAN+rVV10 single point with electric field gradients (76 atoms, 72 k-points): 23 s on 16 vCPUs (AMD EPYC).", "r²SCAN+rVV10 single point (76 atoms, 72 k-points): 40 s on 16 vCPUs (AMD EPYC).", "Together these used 17 vCPU-minutes."]}}